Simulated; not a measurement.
{"fragment": "CF2C(O)O", "formula": "C2O2F2", "face": "Rh(100)", "about": "Part of a network of reactions for the thermal atomic layer deposition of Rh on itself. The slab was cut from the crystal at rev-vdW-DF2's lattice (a = 3.811 Å), and is 7.6 Å thick, with its lowest 60% of atoms held. In rev-vdW-DF2 its surface energy is 14% above that of the lowest face that was tried, (111). In rev-vdW-DF2's tests of this slab with Cl, CO and an adatom, a finer k-mesh than the energies' moved an energy of adsorption by up to 0.01 eV (0.6%), a wider cell (where the site was the same) by 0.007 eV (0.4%), and more held layers by 0.02 eV (1.1%), where the percentages are of those energies' mean size.", "method": "Plane-wave PAW DFT. rev-vdW-DF2 made the structures and vibrations, from starts that learned potentials proposed, and r²SCAN+rVV10, optB88-vdW and RPBE are single points on those structures. optB88-vdW is close kin to rev-vdW-DF2, so their agreement shows little, and RPBE has no dispersion, so it binds large fragments too weakly. A star marks what is adsorbed. Each fragment is alone in its cell on a clean face, where a film that grows is crowded and rough. Energies are electronic, with no zero-point energy unless they say so. The slab is Rh80, with its lowest 48 atoms held, in a cell of 1.16 nm² by 25 Å, with a dipole correction. Its k-mesh is 2×2 shifted for structures and 3×3 for energies, which are extrapolated from a Gaussian smearing of 0.2 eV. Each energy had a search for lower electronic states. rev-vdW-DF2's also tested for a magnet, and the other methods have spin only where it found one. Free molecules and solids were relaxed in rev-vdW-DF2 too, in cells and meshes of their own, and each method has one cutoff for them and the slab. Atoms count as bonded within 1.22 times the sum of their covalent radii plus 0.1 Å, and hollows of different stacking aren't told apart. Wavenumbers are with the slab held still, so by the reduced mass the stretch of a bond to one of its atoms is too low, by up to about half where that atom is much the lighter.", "search": "The learned potential PET-MAD relaxed 112 starts, which were made by docking it at random sites. It then tried 96 changes to the lowest. Another learned potential relaxed 144 more starts. DFT relaxed 3 of the proposed structures.", "known_errors": ["Against 9 binding energies of H, O and small molecules on Ru, Rh and Ir, derived from measurements, the mean absolute error was 0.33 eV (29% of the mean size) in rev-vdW-DF2, 0.49 (43%) in r²SCAN+rVV10, 0.33 (29%) in optB88-vdW and 0.29 (25%) in RPBE. In rev-vdW-DF2, all of them were too strong. RPBE's error is mostly that of NH₃ and two alkanes, which it binds too weakly or not at all. In rev-vdW-DF2, 7 differences between them of over 0.2 eV (0.61 on average) were 25% off, and 100% had the right sign. So rev-vdW-DF2 missed our pass mark (0.2 eV and 25%, with differences under 50% off and 85% right in sign). Trends between faces are barely tested. No measured case had a halogen, a precursor or a large ligand, or was on Mo or a compound.", "A random 75 early fragments were searched again, about three times as hard and from another seed. In rev-vdW-DF2 that found a state over 0.1 eV lower (3% of a mean formation energy) in 6 of them, by at most 0.8 eV. The larger ones among them had had about 50 to 65 starts on PET-MAD, where later ones have 112."], "first_starts_that_became_something_else_on_PET-MAD": {"cyclo[C(O)CF2O]*": 2}, "formation_energy_eV": {"reaction": "2 H2O(g) + 2 CH4(g) + 2 HF(g) → CF2C(O)O* + 7 H2(g)", "rev-vdW-DF2": 3.55, "r²SCAN+rVV10": 3.6, "optB88-vdW": 3.37, "RPBE": 5.25, "range": "1.88 eV, 48% of their mean size (0.23 eV without RPBE)", "signs": "agree"}, "in_rev-vdW-DF2": {"bonded": "O to 1 Rh; O to 2 Rh; C to 1 Rh", "bonds_to_the_slab_Å": {"O1–Rh(s)": [2.1], "O3–Rh(s)": [2.17, 2.2], "C4–Rh(s)": [2.05]}, "own_bonds_Å": {"O1–C2": 1.27, "C2–O3": 1.32, "C2–C4": 1.51, "C4–F5": 1.36, "C4–F6": 1.36}, "bader_charge_e": -0.84, "bader_charges_e": {"O1": -1.06, "C2": 1.43, "O3": -1.04, "C4": 1.07, "F5": -0.63, "F6": -0.62}, "work_function_eV": {"clean": 5.37, "with_it": 5.66}, "d_band_centre_of_the_bonded_atoms_when_clean_eV": -1.69, "largest_move_of_a_slab_atom_Å": 0.11, "wavenumbers_cm-1": "63 97 133 192 201 254 270 312 390 507 528 595 674 795 1045 1061 1188 1381", "poses_and_their_eV_above_it_on_the_structures_mesh": [["O to 1 Rh; O to 2 Rh; C to 1 Rh", 0.0], ["O to 2 Rh; C to 1 Rh", 0.64]], "structure_Å": "O1 0.00 0.00 2.11; C2 -0.63 1.10 1.97; O3 -1.92 1.15 1.67; C4 0.10 2.41 2.12; F5 -0.64 3.40 2.68; F6 1.25 2.30 2.83; Rh(s) 0.42 -0.28 0.07; Rh(s) -2.37 2.52 0.05; Rh(s) -2.39 -0.28 0.06; Rh(s) 0.39 2.52 0.09"}, "run_times": ["a search for a fragment's poses with the learned potential PET-MAD (86 atoms): 634 s on 16 vCPUs (AMD EPYC).", "relaxations with a learned potential, and not DFT (86 atoms): 25 s on one shared H100.", "rev-vdW-DF2 relaxation of a slab, 4 runs (80 to 86 atoms): 67 to 333 s each on 16 vCPUs (AMD EPYC, Intel Xeon).", "rev-vdW-DF2 single point on a slab, with a search for lower electronic states, 3 runs (80 to 86 atoms): 36 to 509 s each on 16 vCPUs (AMD EPYC, Intel Xeon).", "r²SCAN+rVV10 single point on a slab, with a search for lower electronic states, 2 runs (80 to 86 atoms): 157 to 192 s each on 16 vCPUs (AMD EPYC).", "optB88-vdW single point on a slab, with a search for lower electronic states, 2 runs (80 to 86 atoms): 86 to 129 s each on 16 vCPUs (AMD EPYC, Intel Xeon).", "RPBE single point on a slab, with a search for lower electronic states, 2 runs (80 to 86 atoms): 98 to 153 s each on 16 vCPUs (Intel Xeon).", "rev-vdW-DF2 force constants of an adsorbate by finite differences in the DFT code (86 atoms): 2,643 s on 16 vCPUs (Intel Xeon)."]}